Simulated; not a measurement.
{"series": "A radical breaks one of a surface atom's bonds (the etchant: I; the surface: Si(100)-(2×1), with one H on each dimer atom; the site: 1; the atom's end groups at first: I; the atom that the radical attacks: the reacting one; the kind of bond: one to the solid; the earlier steps' gas: HI)", "what_changes": "the number of earlier steps on that atom, and where an atom has unlike bonds the one that breaks", "about": "These values are gathered from the members' own records, and the series may have further members that aren't given here. A pair of members is compared in the methods that have both. The methods disagree on it if two put it in opposite orders, each by more than any stated margin, and it's otherwise too close to tell if one is within that margin. Signs are counted likewise. A percentage is null where the mean size is within the margin. Agreement between methods doesn't show that they're right.", "quantities": [{"quantity": "the barrier from the lowest earlier minimum on the surface to the saddle, in eV", "methods_and_checks": [{"for": ["0, (*Si)₂(*SiH)SiI, bond to *SiH (a dimer bond)"], "about": "Plane-wave PAW DFT on slabs in the DFT code, with no zero-point terms. A learned potential proposed the structures, r²SCAN+rVV10 converged them, and any other method is a single point on those. For five abstractions of H from silanes and germane by H or Br atoms in the gas, whose measured activation energies are 0.03 to 0.22 eV, r²SCAN+rVV10 and HSE06-D3(BJ) gave no barrier, and CCSD(T) on r²SCAN+rVV10's paths was 67% too low, so all missed our mark. The highest step of one atom's removal didn't predict the measured activation energies of eight whole etches of Si and SiO₂, and missed our mark. Three of those, all by halogens or their atoms, had a stage for which no path to a stable product was found, and the other five were off by 0.8 eV on average (about 80%). RPBE has no dispersion term, so can put a state that dispersion binds, as it does a large adsorbed molecule, far too high. The methods' agreement is therefore also counted without it."}, {"for": ["1, (*Si)₂SiI₂, bond to *Si (a back bond)", "2, (*Si)SiI₃, bond to *Si (a back bond)"], "about": "Plane-wave PAW DFT on slabs in the DFT code, with no zero-point terms. A learned potential proposed the structures, r²SCAN+rVV10 converged them, and any other method is a single point on those. For five abstractions of H from silanes and germane by H or Br atoms in the gas, whose measured activation energies are 0.03 to 0.22 eV, r²SCAN+rVV10 and HSE06-D3(BJ) gave no barrier, and CCSD(T) on r²SCAN+rVV10's paths was 67% too low, so all missed our mark. The highest step of one atom's removal didn't predict the measured activation energies of eight whole etches of Si and SiO₂, and missed our mark. Three of those, all by halogens or their atoms, had a stage for which no path to a stable product was found, and the other five were off by 0.8 eV on average (about 80%). RPBE has no dispersion term, so can put a state that dispersion binds, as it does a large adsorbed molecule, far too high. The methods' agreement is therefore also counted without it. A value “on a cluster” is a hybrid's on the slab, corrected to the named method on a cluster that is cut from it, and so isn't independent of that hybrid's."}], "members": [{"member": "0, (*Si)₂(*SiH)SiI, bond to *SiH (a dimer bond)", "note": "No path was found. A search for the etchant's first reaction there has a record of its own."}, {"member": "1, (*Si)₂SiI₂, bond to *Si (a back bond)", "note": "Its own record lists a doubt. One of its states has partly filled levels, and so no true spin state. Its path was found by leading the etchant in along one line, and a free one may react elsewhere first.", "r²SCAN+rVV10": 0.22, "CCSD(T) on a cluster": 0.35, "HSE06-D3(BJ)": 0.32, "rev-vdW-DF2": 0.06, "RPBE": 0.29, "ωB97M-V on a cluster": 0.34}, {"member": "2, (*Si)SiI₃, bond to *Si (a back bond)", "note": "Its own record lists a doubt. One of its states has partly filled levels, and so no true spin state. Earlier steps left its group in a pit, and the value includes the relief of any strain there.", "r²SCAN+rVV10": 1.18, "HSE06-D3(BJ)": 1.29, "rev-vdW-DF2": 0.9, "RPBE": 0.9}], "agreement": {"margin": 0.03, "all methods but CCSD(T) on a cluster and RPBE and ωB97M-V on a cluster": {"on_each_member's_sign": {"agree": 2, "disagree": 0}, "on_each_pair's_order": {"agree": 1, "disagree": 0}}, "all methods": {"on_each_member's_sign": {"agree": 2, "disagree": 0}, "on_each_pair's_order": {"agree": 1, "disagree": 0}}, "HSE06-D3(BJ) against r²SCAN+rVV10": {"on_each_member's_sign": {"agree": 2, "disagree": 0}, "on_each_pair's_order": {"agree": 1, "disagree": 0}, "mean_difference": 0.105, "mean_absolute_difference_as_percent_of_the_mean_size": 15.0, "mean_absolute_difference_in_changes_between_members_as_percent_of_their_mean_size": 1.0}, "rev-vdW-DF2 against r²SCAN+rVV10": {"on_each_member's_sign": {"agree": 2, "disagree": 0}, "on_each_pair's_order": {"agree": 1, "disagree": 0}, "mean_difference": -0.22, "mean_absolute_difference_as_percent_of_the_mean_size": 31.4, "mean_absolute_difference_in_changes_between_members_as_percent_of_their_mean_size": 12.5}, "RPBE against r²SCAN+rVV10": {"on_each_member's_sign": {"agree": 2, "disagree": 0}, "on_each_pair's_order": {"agree": 1, "disagree": 0}, "mean_difference": -0.105, "mean_absolute_difference_as_percent_of_the_mean_size": 25.0, "mean_absolute_difference_in_changes_between_members_as_percent_of_their_mean_size": 36.5}}}, {"quantity": "the largest rise on the whole way from the reactants to the products, any desorption included, in eV", "methods_and_checks": [{"for": ["0, (*Si)₂(*SiH)SiI, bond to *SiH (a dimer bond)"], "about": "Plane-wave PAW DFT on slabs in the DFT code, with no zero-point terms. A learned potential proposed the structures, r²SCAN+rVV10 converged them, and any other method is a single point on those. For five abstractions of H from silanes and germane by H or Br atoms in the gas, whose measured activation energies are 0.03 to 0.22 eV, r²SCAN+rVV10 and HSE06-D3(BJ) gave no barrier, and CCSD(T) on r²SCAN+rVV10's paths was 67% too low, so all missed our mark. The highest step of one atom's removal didn't predict the measured activation energies of eight whole etches of Si and SiO₂, and missed our mark. Three of those, all by halogens or their atoms, had a stage for which no path to a stable product was found, and the other five were off by 0.8 eV on average (about 80%). RPBE has no dispersion term, so can put a state that dispersion binds, as it does a large adsorbed molecule, far too high. The methods' agreement is therefore also counted without it."}, {"for": ["1, (*Si)₂SiI₂, bond to *Si (a back bond)", "2, (*Si)SiI₃, bond to *Si (a back bond)"], "about": "Plane-wave PAW DFT on slabs in the DFT code, with no zero-point terms. A learned potential proposed the structures, r²SCAN+rVV10 converged them, and any other method is a single point on those. For five abstractions of H from silanes and germane by H or Br atoms in the gas, whose measured activation energies are 0.03 to 0.22 eV, r²SCAN+rVV10 and HSE06-D3(BJ) gave no barrier, and CCSD(T) on r²SCAN+rVV10's paths was 67% too low, so all missed our mark. The highest step of one atom's removal didn't predict the measured activation energies of eight whole etches of Si and SiO₂, and missed our mark. Three of those, all by halogens or their atoms, had a stage for which no path to a stable product was found, and the other five were off by 0.8 eV on average (about 80%). RPBE has no dispersion term, so can put a state that dispersion binds, as it does a large adsorbed molecule, far too high. The methods' agreement is therefore also counted without it. A value “on a cluster” is a hybrid's on the slab, corrected to the named method on a cluster that is cut from it, and so isn't independent of that hybrid's."}], "members": [{"member": "0, (*Si)₂(*SiH)SiI, bond to *SiH (a dimer bond)", "note": "No path was found. A search for the etchant's first reaction there has a record of its own."}, {"member": "1, (*Si)₂SiI₂, bond to *Si (a back bond)", "note": "Its own record lists a doubt. One of its states has partly filled levels, and so no true spin state. Its path was found by leading the etchant in along one line, and a free one may react elsewhere first.", "r²SCAN+rVV10": 0.22, "CCSD(T) on a cluster": 0.35, "HSE06-D3(BJ)": 0.32, "rev-vdW-DF2": 0.06, "RPBE": 0.29, "ωB97M-V on a cluster": 0.34}, {"member": "2, (*Si)SiI₃, bond to *Si (a back bond)", "note": "Its own record lists a doubt. One of its states has partly filled levels, and so no true spin state. Earlier steps left its group in a pit, and the value includes the relief of any strain there.", "r²SCAN+rVV10": 1.18, "HSE06-D3(BJ)": 1.29, "rev-vdW-DF2": 0.9, "RPBE": 0.9}], "agreement": {"margin": 0.03, "all methods but CCSD(T) on a cluster and RPBE and ωB97M-V on a cluster": {"on_each_member's_sign": {"agree": 2, "disagree": 0}, "on_each_pair's_order": {"agree": 1, "disagree": 0}}, "all methods": {"on_each_member's_sign": {"agree": 2, "disagree": 0}, "on_each_pair's_order": {"agree": 1, "disagree": 0}}, "HSE06-D3(BJ) against r²SCAN+rVV10": {"on_each_member's_sign": {"agree": 2, "disagree": 0}, "on_each_pair's_order": {"agree": 1, "disagree": 0}, "mean_difference": 0.105, "mean_absolute_difference_as_percent_of_the_mean_size": 15.0, "mean_absolute_difference_in_changes_between_members_as_percent_of_their_mean_size": 1.0}, "rev-vdW-DF2 against r²SCAN+rVV10": {"on_each_member's_sign": {"agree": 2, "disagree": 0}, "on_each_pair's_order": {"agree": 1, "disagree": 0}, "mean_difference": -0.22, "mean_absolute_difference_as_percent_of_the_mean_size": 31.4, "mean_absolute_difference_in_changes_between_members_as_percent_of_their_mean_size": 12.5}, "RPBE against r²SCAN+rVV10": {"on_each_member's_sign": {"agree": 2, "disagree": 0}, "on_each_pair's_order": {"agree": 1, "disagree": 0}, "mean_difference": -0.105, "mean_absolute_difference_as_percent_of_the_mean_size": 25.0, "mean_absolute_difference_in_changes_between_members_as_percent_of_their_mean_size": 36.5}}}, {"quantity": "the saddle's energy from the gas, in eV", "methods_and_checks": [{"for": ["0, (*Si)₂(*SiH)SiI, bond to *SiH (a dimer bond)"], "about": "Plane-wave PAW DFT on slabs in the DFT code, with no zero-point terms. A learned potential proposed the structures, r²SCAN+rVV10 converged them, and any other method is a single point on those. For five abstractions of H from silanes and germane by H or Br atoms in the gas, whose measured activation energies are 0.03 to 0.22 eV, r²SCAN+rVV10 and HSE06-D3(BJ) gave no barrier, and CCSD(T) on r²SCAN+rVV10's paths was 67% too low, so all missed our mark. The highest step of one atom's removal didn't predict the measured activation energies of eight whole etches of Si and SiO₂, and missed our mark. Three of those, all by halogens or their atoms, had a stage for which no path to a stable product was found, and the other five were off by 0.8 eV on average (about 80%). RPBE has no dispersion term, so can put a state that dispersion binds, as it does a large adsorbed molecule, far too high. The methods' agreement is therefore also counted without it."}, {"for": ["1, (*Si)₂SiI₂, bond to *Si (a back bond)", "2, (*Si)SiI₃, bond to *Si (a back bond)"], "about": "Plane-wave PAW DFT on slabs in the DFT code, with no zero-point terms. A learned potential proposed the structures, r²SCAN+rVV10 converged them, and any other method is a single point on those. For five abstractions of H from silanes and germane by H or Br atoms in the gas, whose measured activation energies are 0.03 to 0.22 eV, r²SCAN+rVV10 and HSE06-D3(BJ) gave no barrier, and CCSD(T) on r²SCAN+rVV10's paths was 67% too low, so all missed our mark. The highest step of one atom's removal didn't predict the measured activation energies of eight whole etches of Si and SiO₂, and missed our mark. Three of those, all by halogens or their atoms, had a stage for which no path to a stable product was found, and the other five were off by 0.8 eV on average (about 80%). RPBE has no dispersion term, so can put a state that dispersion binds, as it does a large adsorbed molecule, far too high. The methods' agreement is therefore also counted without it. A value “on a cluster” is a hybrid's on the slab, corrected to the named method on a cluster that is cut from it, and so isn't independent of that hybrid's."}], "members": [{"member": "0, (*Si)₂(*SiH)SiI, bond to *SiH (a dimer bond)", "note": "No path was found. A search for the etchant's first reaction there has a record of its own."}, {"member": "1, (*Si)₂SiI₂, bond to *Si (a back bond)", "note": "Its own record lists a doubt. One of its states has partly filled levels, and so no true spin state. Its path was found by leading the etchant in along one line, and a free one may react elsewhere first.", "r²SCAN+rVV10": -0.36, "CCSD(T) on a cluster": -0.07, "HSE06-D3(BJ)": -0.32, "rev-vdW-DF2": -0.59, "RPBE": 0.14, "ωB97M-V on a cluster": -0.12}, {"member": "2, (*Si)SiI₃, bond to *Si (a back bond)", "note": "Its own record lists a doubt. One of its states has partly filled levels, and so no true spin state. Earlier steps left its group in a pit, and the value includes the relief of any strain there.", "r²SCAN+rVV10": 0.58, "HSE06-D3(BJ)": 0.66, "rev-vdW-DF2": 0.25, "RPBE": 0.78}], "agreement": {"margin": 0.03, "all methods but CCSD(T) on a cluster and RPBE and ωB97M-V on a cluster": {"on_each_member's_sign": {"agree": 2, "disagree": 0}, "on_each_pair's_order": {"agree": 1, "disagree": 0}}, "all methods": {"on_each_member's_sign": {"agree": 1, "disagree": 1}, "on_each_pair's_order": {"agree": 1, "disagree": 0}}, "HSE06-D3(BJ) against r²SCAN+rVV10": {"on_each_member's_sign": {"agree": 2, "disagree": 0}, "on_each_pair's_order": {"agree": 1, "disagree": 0}, "mean_difference": 0.06, "mean_absolute_difference_as_percent_of_the_mean_size": 12.8, "mean_absolute_difference_in_changes_between_members_as_percent_of_their_mean_size": 4.3}, "rev-vdW-DF2 against r²SCAN+rVV10": {"on_each_member's_sign": {"agree": 2, "disagree": 0}, "on_each_pair's_order": {"agree": 1, "disagree": 0}, "mean_difference": -0.28, "mean_absolute_difference_as_percent_of_the_mean_size": 59.6, "mean_absolute_difference_in_changes_between_members_as_percent_of_their_mean_size": 10.6}, "RPBE against r²SCAN+rVV10": {"on_each_member's_sign": {"agree": 1, "disagree": 1}, "on_each_pair's_order": {"agree": 1, "disagree": 0}, "mean_difference": 0.35, "mean_absolute_difference_as_percent_of_the_mean_size": 74.5, "mean_absolute_difference_in_changes_between_members_as_percent_of_their_mean_size": 31.9}}}, {"quantity": "the adsorption energy, in eV", "methods_and_checks": [{"for": ["0, (*Si)₂(*SiH)SiI, bond to *SiH (a dimer bond)"], "about": "Plane-wave PAW DFT on slabs in the DFT code, with no zero-point terms. A learned potential proposed the structures, r²SCAN+rVV10 converged them, and any other method is a single point on those. For five abstractions of H from silanes and germane by H or Br atoms in the gas, whose measured activation energies are 0.03 to 0.22 eV, r²SCAN+rVV10 and HSE06-D3(BJ) gave no barrier, and CCSD(T) on r²SCAN+rVV10's paths was 67% too low, so all missed our mark. The highest step of one atom's removal didn't predict the measured activation energies of eight whole etches of Si and SiO₂, and missed our mark. Three of those, all by halogens or their atoms, had a stage for which no path to a stable product was found, and the other five were off by 0.8 eV on average (about 80%). RPBE has no dispersion term, so can put a state that dispersion binds, as it does a large adsorbed molecule, far too high. The methods' agreement is therefore also counted without it."}, {"for": ["1, (*Si)₂SiI₂, bond to *Si (a back bond)", "2, (*Si)SiI₃, bond to *Si (a back bond)"], "about": "Plane-wave PAW DFT on slabs in the DFT code, with no zero-point terms. A learned potential proposed the structures, r²SCAN+rVV10 converged them, and any other method is a single point on those. For five abstractions of H from silanes and germane by H or Br atoms in the gas, whose measured activation energies are 0.03 to 0.22 eV, r²SCAN+rVV10 and HSE06-D3(BJ) gave no barrier, and CCSD(T) on r²SCAN+rVV10's paths was 67% too low, so all missed our mark. The highest step of one atom's removal didn't predict the measured activation energies of eight whole etches of Si and SiO₂, and missed our mark. Three of those, all by halogens or their atoms, had a stage for which no path to a stable product was found, and the other five were off by 0.8 eV on average (about 80%). RPBE has no dispersion term, so can put a state that dispersion binds, as it does a large adsorbed molecule, far too high. The methods' agreement is therefore also counted without it. A value “on a cluster” is a hybrid's on the slab, corrected to the named method on a cluster that is cut from it, and so isn't independent of that hybrid's."}], "members": [{"member": "0, (*Si)₂(*SiH)SiI, bond to *SiH (a dimer bond)", "note": "Its own record lists a doubt. A search for the etchant's first reaction there has a record of its own.", "r²SCAN+rVV10": -0.57, "HSE06-D3(BJ)": -0.61, "rev-vdW-DF2": -0.62, "RPBE": -0.21}, {"member": "1, (*Si)₂SiI₂, bond to *Si (a back bond)", "note": "Its own record lists a doubt. One of its states has partly filled levels, and so no true spin state.", "r²SCAN+rVV10": -0.59, "CCSD(T) on a cluster": -0.42, "HSE06-D3(BJ)": -0.64, "rev-vdW-DF2": -0.65, "RPBE": -0.15, "ωB97M-V on a cluster": -0.46}, {"member": "2, (*Si)SiI₃, bond to *Si (a back bond)", "note": "Its own record lists a doubt. One of its states has partly filled levels, and so no true spin state. Earlier steps left its group in a pit, and the value includes the relief of any strain there.", "r²SCAN+rVV10": -0.59, "HSE06-D3(BJ)": -0.63, "rev-vdW-DF2": -0.65, "RPBE": -0.13, "ωB97M-V on a cluster": -0.36}], "agreement": {"margin": 0.03, "all methods but RPBE and CCSD(T) on a cluster and ωB97M-V on a cluster": {"on_each_member's_sign": {"agree": 3, "disagree": 0}, "on_each_pair's_order": {"agree": 0, "disagree": 0, "too_close_to_tell": 3}}, "all methods": {"on_each_member's_sign": {"agree": 3, "disagree": 0}, "on_each_pair's_order": {"agree": 0, "disagree": 0, "too_close_to_tell": 3}}, "HSE06-D3(BJ) against r²SCAN+rVV10": {"on_each_member's_sign": {"agree": 3, "disagree": 0}, "on_each_pair's_order": {"agree": 0, "disagree": 0, "too_close_to_tell": 3}, "mean_difference": -0.0433, "mean_absolute_difference_as_percent_of_the_mean_size": 7.4, "mean_absolute_difference_in_changes_between_members_as_percent_of_their_mean_size": null}, "rev-vdW-DF2 against r²SCAN+rVV10": {"on_each_member's_sign": {"agree": 3, "disagree": 0}, "on_each_pair's_order": {"agree": 0, "disagree": 0, "too_close_to_tell": 3}, "mean_difference": -0.0567, "mean_absolute_difference_as_percent_of_the_mean_size": 9.7, "mean_absolute_difference_in_changes_between_members_as_percent_of_their_mean_size": null}, "RPBE against r²SCAN+rVV10": {"on_each_member's_sign": {"agree": 3, "disagree": 0}, "on_each_pair's_order": {"agree": 0, "disagree": 0, "too_close_to_tell": 3}, "mean_difference": 0.42, "mean_absolute_difference_as_percent_of_the_mean_size": 72.0, "mean_absolute_difference_in_changes_between_members_as_percent_of_their_mean_size": null}, "ωB97M-V on a cluster against r²SCAN+rVV10": {"on_each_member's_sign": {"agree": 2, "disagree": 0}, "on_each_pair's_order": {"agree": 0, "disagree": 0, "too_close_to_tell": 1}, "mean_difference": 0.18, "mean_absolute_difference_as_percent_of_the_mean_size": 30.5, "mean_absolute_difference_in_changes_between_members_as_percent_of_their_mean_size": null}}}, {"quantity": "the reaction energy, in eV", "methods_and_checks": [{"for": ["0, (*Si)₂(*SiH)SiI, bond to *SiH (a dimer bond)"], "about": "Plane-wave PAW DFT on slabs in the DFT code, with no zero-point terms. A learned potential proposed the structures, r²SCAN+rVV10 converged them, and any other method is a single point on those. For five abstractions of H from silanes and germane by H or Br atoms in the gas, whose measured activation energies are 0.03 to 0.22 eV, r²SCAN+rVV10 and HSE06-D3(BJ) gave no barrier, and CCSD(T) on r²SCAN+rVV10's paths was 67% too low, so all missed our mark. The highest step of one atom's removal didn't predict the measured activation energies of eight whole etches of Si and SiO₂, and missed our mark. Three of those, all by halogens or their atoms, had a stage for which no path to a stable product was found, and the other five were off by 0.8 eV on average (about 80%). RPBE has no dispersion term, so can put a state that dispersion binds, as it does a large adsorbed molecule, far too high. The methods' agreement is therefore also counted without it."}, {"for": ["1, (*Si)₂SiI₂, bond to *Si (a back bond)", "2, (*Si)SiI₃, bond to *Si (a back bond)"], "about": "Plane-wave PAW DFT on slabs in the DFT code, with no zero-point terms. A learned potential proposed the structures, r²SCAN+rVV10 converged them, and any other method is a single point on those. For five abstractions of H from silanes and germane by H or Br atoms in the gas, whose measured activation energies are 0.03 to 0.22 eV, r²SCAN+rVV10 and HSE06-D3(BJ) gave no barrier, and CCSD(T) on r²SCAN+rVV10's paths was 67% too low, so all missed our mark. The highest step of one atom's removal didn't predict the measured activation energies of eight whole etches of Si and SiO₂, and missed our mark. Three of those, all by halogens or their atoms, had a stage for which no path to a stable product was found, and the other five were off by 0.8 eV on average (about 80%). RPBE has no dispersion term, so can put a state that dispersion binds, as it does a large adsorbed molecule, far too high. The methods' agreement is therefore also counted without it. A value “on a cluster” is a hybrid's on the slab, corrected to the named method on a cluster that is cut from it, and so isn't independent of that hybrid's."}], "members": [{"member": "0, (*Si)₂(*SiH)SiI, bond to *SiH (a dimer bond)", "note": "Its value was withheld. A search for the etchant's first reaction there has a record of its own."}, {"member": "1, (*Si)₂SiI₂, bond to *Si (a back bond)", "note": "Its own record lists a doubt. One of its states has partly filled levels, and so no true spin state.", "r²SCAN+rVV10": -0.79, "CCSD(T) on a cluster": -0.6, "HSE06-D3(BJ)": -0.8, "rev-vdW-DF2": -0.79, "RPBE": -0.38, "ωB97M-V on a cluster": -0.59}, {"member": "2, (*Si)SiI₃, bond to *Si (a back bond)", "note": "Its own record lists a doubt. One of its states has partly filled levels, and so no true spin state. Earlier steps left its group in a pit, and the value includes the relief of any strain there.", "r²SCAN+rVV10": -1.03, "HSE06-D3(BJ)": -0.52, "rev-vdW-DF2": -0.95, "RPBE": -2.2}], "agreement": {"margin": 0.03, "all methods but CCSD(T) on a cluster and RPBE and ωB97M-V on a cluster": {"on_each_member's_sign": {"agree": 2, "disagree": 0}, "on_each_pair's_order": {"agree": 0, "disagree": 1}}, "all methods": {"on_each_member's_sign": {"agree": 2, "disagree": 0}, "on_each_pair's_order": {"agree": 0, "disagree": 1}}, "HSE06-D3(BJ) against r²SCAN+rVV10": {"on_each_member's_sign": {"agree": 2, "disagree": 0}, "on_each_pair's_order": {"agree": 0, "disagree": 1}, "mean_difference": 0.25, "mean_absolute_difference_as_percent_of_the_mean_size": 28.6, "mean_absolute_difference_in_changes_between_members_as_percent_of_their_mean_size": 216.7}, "rev-vdW-DF2 against r²SCAN+rVV10": {"on_each_member's_sign": {"agree": 2, "disagree": 0}, "on_each_pair's_order": {"agree": 1, "disagree": 0}, "mean_difference": 0.04, "mean_absolute_difference_as_percent_of_the_mean_size": 4.4, "mean_absolute_difference_in_changes_between_members_as_percent_of_their_mean_size": 33.3}, "RPBE against r²SCAN+rVV10": {"on_each_member's_sign": {"agree": 2, "disagree": 0}, "on_each_pair's_order": {"agree": 1, "disagree": 0}, "mean_difference": -0.38, "mean_absolute_difference_as_percent_of_the_mean_size": 86.8, "mean_absolute_difference_in_changes_between_members_as_percent_of_their_mean_size": 658.3}}}]}